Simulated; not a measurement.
{"material": "amorphous Si₄₃N₂₉H₂₈ at 2.331 g/cm³", "family": "covalent amorphous films", "design": {"base": "Si", "second": "N", "second_percent": 29, "third": "H", "third_percent": 28, "fourth": null, "fourth_percent": 0, "packing": 93}, "nominal_atomic_percent": {"H": 28.0, "N": 29.0, "Si": 43.0}, "method": "Learned potentials (NEPs) cooled 6 melts of about 124 atoms (starting temperature 3400 to 4000 K) at 7.5 to 30 K/ps, at the design's density. Of several coolings of each, the amorphous one of lowest energy was annealed by the learned potential PET-MAD. The amorphous ones were 6 from NEP89. r²SCAN+rVV10 then relaxed each glass's atoms at 0 K. Springs hindered gas molecules from forming while it was hot, and where there is Si they also hinder any O from bonding to C or H. The density is an input. So fast a quench leaves far more dangling bonds than a real film has, and the composition may really crystallise or unmix. VASP then calculated the cells in r²SCAN+rVV10 at one k-point, without spin. A cell counts as relaxed if no force is over 0.15 eV/Å. A learned potential proposes how the ions follow a strain or a field, and directions in which it slides are pinned. That can leave one cell's modulus a fifth too high. The moduli are Voigt's averages, an upper bound. Neighbours are counted within 0.4 Å of the sum of their covalent radii but not across four-membered rings, and their means are over the atoms other than hydrogen. The mean bond length averages each kind of bond's median, and leaves out bonds to hydrogen. The formation energy is from the elements' crystals and molecules, whose runs had their own cutoff and k-meshes, with no correction. The electrons' responses are plain r²SCAN's. The spectrum is of independent electrons on a finer mesh, with the empty bands raised by HSE06's shift. The index is at 633 nm, from ε∞ in a finite field, with that spectrum's dispersion. A defect's absorption can pull a cell's index below √ε∞.", "check_against_measurements": {"summary": "Against measurements on deposited films, at their measured densities, this method's mean error, and its root-mean-square error in a change, were: Young's modulus 15% high and 31% (9 cases, and 4 with no value); index 31% high and 76% (10 cases, and 7 with no value); dielectric constant κ 4% low and 23% (13 cases, and 1 with no value). Over amorphous materials of all sorts, they were 1% high and 2% for 50 bond lengths, and 1% high and 13% for 53 coordination numbers. The index did no better than predicting no change. No formation energy or thermal conductivity was compared.", "properties": {"Young's modulus": {"bar": "missed, with an error in a change of 31%, against a bar of 22% and 143% for predicting no change", "least_change_taken_as_resolved": "37%"}, "dielectric constant κ": {"bar": "missed, with an error in a change of 23%, against a bar of 15% and 40% for predicting no change", "least_change_taken_as_resolved": "27%"}, "mean bond length": {"bar": "missed, with an error in a change of 2.7% among films, against a bar of 2% and 22% for predicting no change", "least_change_taken_as_resolved": "4%"}, "mean coordination number": {"bar": "missed, with an error in a change of 13% (15% among films), against a bar of 10% and 69% for predicting no change", "least_change_taken_as_resolved": "17%"}}, "failed": {"refractive index": "an error in a change of 76%, against a bar of 3.5% and 18% for predicting no change"}}, "density_g_per_cm3": {"mean": 2.331, "standard_error": 0.0, "cells": 6}, "youngs_modulus_gpa": {"mean": 117.324, "standard_error": 5.675, "cells": 6}, "refractive_index": {"mean": 2.578, "standard_error": 0.005, "cells": 2}, "static_dielectric_constant": {"mean": 9.35, "standard_error": 0.615, "cells": 2}, "mean_coordination": {"mean": 3.59, "standard_error": 0.007, "cells": 6}, "mean_bond_length_angstrom": {"mean": 1.904, "standard_error": 0.002, "cells": 6}, "formation_energy_ev_per_atom": {"mean": -0.476, "standard_error": 0.008, "cells": 6}, "pressure_gpa": {"mean": 1.921, "standard_error": 0.649, "cells": 6}, "reuss_lower_bound_on_youngs_modulus_gpa": 112.676, "neighbours": {"H": {"N": {"number": 0.149, "median_distance_angstrom": 1.02}, "Si": {"number": 0.861, "median_distance_angstrom": 1.479}}, "N": {"H": {"number": 0.144, "median_distance_angstrom": 1.02}, "Si": {"number": 2.875, "median_distance_angstrom": 1.74}}, "Si": {"H": {"number": 0.559, "median_distance_angstrom": 1.479}, "N": {"number": 1.941, "median_distance_angstrom": 1.74}, "Si": {"number": 1.475, "median_distance_angstrom": 2.336}}}, "notes_on_the_results": {"remarks": ["Cell 1 gave no response to a field. Its ε∞ was very uneven or far too large, as a level in the gap can make it, and is left out.", "Cell 2 gave no response to a field. Its ε∞ was very uneven or far too large, as a level in the gap can make it, and is left out.", "HSE06's highest filled and lowest empty levels at Γ, which may be a defect's, lie 1.26, 1.62, 1.36, 0.77 eV apart in the cells. It puts the six levels on each side of the gap 0.52 eV further apart, on average, than r²SCAN does.", "The cells' own indices are 2.573, 2.583.", "These cells' mean spectrum absorbs at the index's wavelength (α is about 20,000 cm⁻¹), so that figure is the real part."]}, "run_times": ["melt and quenches on learned NEPs in LAMMPS, and an anneal on PET-MAD-S 1.6, 6 runs (123 to 126 atoms): 5,302 to 8,058 s each on 4 vCPUs (AMD EPYC).", "r²SCAN+rVV10 relaxation in VASP, 6 runs (123 to 126 atoms): 403 to 926 s each on 16 vCPUs (AMD EPYC, Intel Xeon).", "r²SCAN response to a field in VASP, 4 runs (123 to 126 atoms): 1,098 to 1,731 s each on 16 vCPUs (AMD EPYC, Intel Xeon).", "r²SCAN+rVV10 force constants in VASP, 4 runs (123 to 126 atoms): 440 to 873 s each on 16 vCPUs (AMD EPYC, Intel Xeon).", "r²SCAN+rVV10 elastic constants in VASP, 6 runs (123 to 126 atoms): 787 to 1,854 s each on 16 vCPUs (AMD EPYC, Intel Xeon).", "HSE06 levels in VASP, 4 runs (123 to 126 atoms): 101 to 115 s each on 16 vCPUs (AMD EPYC, Intel Xeon).", "r²SCAN optical spectrum in VASP, 4 runs (123 to 126 atoms): 315 to 665 s each on 16 vCPUs (AMD EPYC, Intel Xeon)."]}